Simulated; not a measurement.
{"material": "amorphous La₀.₇Al₀.₃O₀.₉₁N₀.₃₉ on monolayer MoTe₂", "family": "amorphous insulators on monolayer channels", "design": {"channel": "MoTe2", "host": "La", "guest": "Al", "share": 0.3, "nitrogen": 0.3}, "what": "one periodic stack of amorphous La₀.₇Al₀.₃O₀.₉₁N₀.₃₉ and monolayer MoTe₂, with two interfaces", "formula": "Al18La42Mo12H8N24O58Te24", "method": "A stack is periodic, with one perfect trigonal prismatic sheet of 12 formula units between the two faces of a film of the insulator. The film was melted and quenched alone by the learned potential PET-MAD, with every mass set to 25 u, and four hydrogens on each face, which extra anions balance (two H₂O in an oxide). Restraints kept it within 21 Å, the anions apart, and each hydrogen on an anion near its face. That potential, with D3's dispersion, laid the sheet on the film and set the stack's height. Then r²SCAN+rVV10 relaxed its atoms for up to about eight steps at Γ, and r²SCAN at one other k-point lined up the sheet and the film's middle by the potentials at their atoms. The insulator's edges are medians over 6 cells of the glass alone, which PET-MAD quenched and r²SCAN relaxed. They are from PBE0 with 1/ε∞ of exact exchange, in one snapshot of PET-MAD's zero-point and 300 K vibrations. The sheet is cut from the 2H crystal, as r²SCAN+rVV10 relaxes that. Its edges are the free sheet's in HSE06, each moved as spin–orbit coupling moves r²SCAN's. The code is our DFT code, but for the crystal, the spin–orbit shifts and the glass's ε∞, which are VASP's.", "check_against_measurements": {"summary": "This method failed its check, against 20 barriers for holes by photoemission on MoS₂ and WS₂ of one or more layers. A change of insulator was 1.31 eV off (root mean square), where 0.5 was allowed and predicting no change gives 1.28. The values were 1.0 eV off, and the worst, one each of TiO₂ and ZnO, 2.5 eV. Three changes of channel on silica were 0.95 eV off, against 0.57. Six conduction edges by internal photoemission were from 0.4 eV too low to 1.4 eV too high. These figures are from before hydrogen was tethered to the anions in the melt. The channel's gap, which the barrier for electrons subtracts, is unchecked, as are the density, the permittivity and the bonds.", "properties": {}}, "caveats": ["The barriers rest on the dipoles of the film's faces, which the potential and the assumed amount of hydrogen set, and the standard errors leave that out. The potential feels no long-range field, and nothing keeps a film unpolarised. So a stack's barriers are for the film's middle, between faces whose own can differ by 2 eV. An insulator that is grown on a sheet may meet it quite differently, and its screening of the sheet's gap isn't included.", "A stack has a gap if r²SCAN gives it over 0.3 eV at its one k-point. The others are averaged in, and the mean is unsound if they are the majority.", "By our own rule, a cell is partly crystallised if its cations' strongest Bragg peak is over half a perfect crystal's. Glassy ones have 0.15 to 0.4 of it, and some lie between.", "The hybrid's gaps of these glasses can miss those of real films by about 2 eV either way. Silica's is 9.9 eV against a measured 8.9 (Afanas'ev and Stesmans, 2000).", "The quick quench leaves defects in some films, such as molecules of water, or silicon with under four anions."], "this_stack": {"electron_barrier_ev": null, "hole_barrier_ev": null, "r2scan_gap_at_one_k_point_ev": 0.101}, "mean_of_all_stacks": {"electron_barrier_ev": null, "hole_barrier_ev": null, "percent_with_a_gap": 25.0}, "partly_crystallised": false, "strongest_bragg_peak_of_the_cations": 0.184, "closest_pair_across_without_hydrogen": {"atoms": "Te–La", "angstrom": 3.16}, "hydrogens_on_no_anion": 0, "oxygens_with_two_or_more_hydrogens": 0, "quench_ps": 15.3, "structure_from_learned_potential": {"lattice_angstrom": [[12.271, 0.0, 0.0], [-6.135, 10.627, 0.0], [0.0, 0.0, 26.72]], "sites_fractional": [["Mo", 0.1424, 0.648, 0.0538], ["Te", 0.8073, 0.3131, 0.9873], ["Te", 0.808, 0.3142, 0.1215], ["Mo", 0.3085, 0.9817, 0.053], ["Te", 0.9778, 0.6489, 0.9869], ["Te", 0.9767, 0.6509, 0.1211], ["Mo", 0.1412, 0.1473, 0.052], ["Te", 0.8046, 0.8134, 0.9843], ["Te", 0.8018, 0.8118, 0.1114], ["Mo", 0.3054, 0.4792, 0.0537], ["Te", 0.9765, 0.1506, 0.9843], ["Te", 0.9744, 0.146, 0.1194], ["Mo", 0.4759, 0.814, 0.0517], ["Te", 0.1393, 0.4799, 0.9865], ["Te", 0.141, 0.4813, 0.1213], ["Mo", 0.4754, 0.3144, 0.0534], ["Te", 0.1436, 0.982, 0.9844], ["Te", 0.1408, 0.9814, 0.1196], ["Mo", 0.6331, 0.6414, 0.0512], ["Te", 0.3093, 0.3146, 0.9856], ["Te", 0.3071, 0.3131, 0.1202], ["Mo", 0.8071, 0.9868, 0.0502], ["Te", 0.4678, 0.6408, 0.9853], ["Te", 0.4725, 0.6463, 0.1203], ["Mo", 0.64, 0.1474, 0.0539], ["Te", 0.3075, 0.8142, 0.9852], ["Te", 0.3111, 0.8155, 0.1197], ["Mo", 0.8112, 0.4827, 0.0541], ["Te", 0.4746, 0.1474, 0.9859], ["Te", 0.4747, 0.1484, 0.1213], ["Mo", 0.9781, 0.8158, 0.0513], ["Te", 0.644, 0.4801, 0.9866], ["Te", 0.6423, 0.4827, 0.1195], ["Mo", 0.9746, 0.3141, 0.054], ["Te", 0.6394, 0.9841, 0.9844], ["Te", 0.6416, 0.9806, 0.1198], ["Al", 0.4152, 0.4957, 0.4491], ["Al", 0.2252, 0.6196, 0.6285], ["La", 0.4347, 0.7865, 0.2373], ["O", 0.8202, 0.844, 0.6175], ["N", 0.8958, 0.0858, 0.4324], ["N", 0.6313, 0.6103, 0.6663], ["O", 0.5672, 0.5259, 0.4698], ["O", 0.3565, 0.0962, 0.5886], ["O", 0.9354, 0.5403, 0.4305], ["O", 0.4012, 0.6271, 0.4664], ["La", 0.8786, 0.2544, 0.2942], ["La", 0.0554, 0.1262, 0.6609], ["N", 0.7137, 0.0493, 0.3362], ["O", 0.6991, 0.6273, 0.7734], ["O", 0.0285, 0.2764, 0.5139], ["O", 0.9146, 0.0457, 0.2828], ["La", 0.8281, 0.5357, 0.2719], ["O", 0.7816, 0.9561, 0.5301], ["N", 0.1568, 0.51, 0.4237], ["N", 0.2454, 0.2676, 0.6308], ["La", 0.1258, 0.4445, 0.7416], ["O", 0.3618, 0.3013, 0.8174], ["O", 0.869, 0.751, 0.4447], ["La", 0.4452, 0.8957, 0.6131], ["La", 0.8714, 0.5979, 0.5027], ["N", 0.6192, 0.9016, 0.7808], ["O", 0.6074, 0.3762, 0.8691], ["O", 0.4099, 0.1038, 0.4769], ["O", 0.1448, 0.9386, 0.8347], ["N", 0.8063, 0.6974, 0.2316], ["La", 0.1356, 0.1346, 0.7968], ["N", 0.2375, 0.7508, 0.2427], ["La", 0.2002, 0.234, 0.537], ["O", 0.9317, 0.348, 0.3688], ["O", 0.5905, 0.4068, 0.246], ["O", 0.3824, 0.6877, 0.6528], ["La", 0.5005, 0.1519, 0.7187], ["La", 0.7148, 0.4585, 0.6379], ["La", 0.2277, 0.9339, 0.5314], ["La", 0.9966, 0.3702, 0.591], ["La", 0.0859, 0.2953, 0.4227], ["N", 0.402, 0.8445, 0.5206], ["Al", 0.2975, 0.9869, 0.8099], ["N", 0.1255, 0.4637, 0.6573], ["N", 0.1974, 0.7528, 0.6162], ["N", 0.5967, 0.3436, 0.7698], ["N", 0.3556, 0.529, 0.7648], ["N", 0.001, 0.7858, 0.5557], ["La", 0.6757, 0.6441, 0.3853], ["O", 0.0431, 0.9184, 0.662], ["O", 0.6994, 0.2572, 0.4717], ["La", 0.7899, 0.5038, 0.8079], ["La", 0.7185, 0.7855, 0.8266], ["O", 0.5507, 0.7926, 0.8764], ["La", 0.7064, 0.3387, 0.39], ["O", 0.1175, 0.2793, 0.8429], ["O", 0.7882, 0.3222, 0.6122], ["O", 0.2758, 0.036, 0.7498], ["La", 0.4166, 0.754, 0.7405], ["O", 0.621, 0.0898, 0.5796], ["Al", 0.7534, 0.9395, 0.3047], ["La", 0.5585, 0.7928, 0.5111], ["N", 0.104, 0.6405, 0.3392], ["La", 0.5083, 0.4621, 0.7354], ["Al", 0.653, 0.7219, 0.6184], ["La", 0.1751, 0.8356, 0.701], ["O", 0.9993, 0.5538, 0.5558], ["La", 0.7934, 0.0789, 0.7485], ["O", 0.6314, 0.9527, 0.4443], ["O", 0.9962, 0.7351, 0.7655], ["O", 0.1635, 0.0682, 0.48], ["O", 0.0377, 0.2045, 0.7386], ["O", 0.7513, 0.8612, 0.3635], ["N", 0.5071, 0.3032, 0.6638], ["La", 0.9442, 0.9507, 0.4824], ["O", 0.1748, 0.9759, 0.3702], ["Al", 0.3823, 0.2434, 0.6166], ["La", 0.4319, 0.9447, 0.4376], ["O", 0.1846, 0.8024, 0.4579], ["O", 0.5134, 0.3332, 0.3632], ["Al", 0.9877, 0.8372, 0.8126], ["Al", 0.4924, 0.2766, 0.8241], ["O", 0.3177, 0.1844, 0.2829], ["Al", 0.0301, 0.6808, 0.5991], ["O", 0.2946, 0.3409, 0.4595], ["La", 0.3156, 0.4623, 0.8475], ["Al", 0.7497, 0.9915, 0.3969], ["La", 0.8026, 0.1463, 0.4975], ["N", 0.2823, 0.5558, 0.2818], ["N", 0.8722, 0.7205, 0.8571], ["O", 0.0819, 0.9032, 0.2595], ["N", 0.9129, 0.9218, 0.7812], ["O", 0.4854, 0.9952, 0.2694], ["O", 0.4409, 0.5248, 0.3846], ["La", 0.3253, 0.6324, 0.3688], ["La", 0.3713, 0.4909, 0.6242], ["N", 0.4148, 0.8465, 0.3543], ["La", 0.5605, 0.9851, 0.8451], ["La", 0.0341, 0.756, 0.3954], ["O", 0.335, 0.8646, 0.8155], ["La", 0.9579, 0.3299, 0.8568], ["O", 0.5842, 0.5973, 0.3043], ["O", 0.5164, 0.1107, 0.3642], ["O", 0.9192, 0.4995, 0.8787], ["N", 0.675, 0.8411, 0.2502], ["Al", 0.9791, 0.8844, 0.6001], ["Al", 0.7852, 0.9676, 0.596], ["O", 0.196, 0.6702, 0.7462], ["La", 0.5127, 0.2039, 0.2813], ["O", 0.2501, 0.5445, 0.5712], ["O", 0.7966, 0.5677, 0.3539], ["La", 0.2123, 0.6312, 0.4998], ["O", 0.2055, 0.2544, 0.3611], ["O", 0.9536, 0.4405, 0.7889], ["N", 0.4293, 0.3498, 0.5583], ["La", 0.847, 0.7552, 0.7077], ["Al", 0.5608, 0.4931, 0.5352], ["O", 0.4432, 0.1144, 0.8308], ["O", 0.0317, 0.0332, 0.5722], ["Al", 0.5466, 0.9979, 0.3322], ["O", 0.1718, 0.5269, 0.8498], ["La", 0.4014, 0.4048, 0.3118], ["Al", 0.6701, 0.6934, 0.2569], ["La", 0.9003, 0.9039, 0.2174], ["O", 0.7311, 0.3145, 0.3021], ["O", 0.3942, 0.9179, 0.6948], ["O", 0.9211, 0.6429, 0.6507], ["La", 0.126, 0.6725, 0.8264], ["O", 0.692, 0.4739, 0.5498], ["O", 0.6216, 0.8502, 0.6085], ["N", 0.9893, 0.4657, 0.2507], ["La", 0.2627, 0.8823, 0.3054], ["O", 0.574, 0.6309, 0.5643], ["La", 0.558, 0.2248, 0.5383], ["N", 0.8607, 0.1235, 0.6241], ["O", 0.6744, 0.1305, 0.6916], ["Al", 0.0303, 0.5091, 0.3879], ["La", 0.3269, 0.1775, 0.416], ["Al", 0.7322, 0.1633, 0.6301], ["Al", 0.1433, 0.5963, 0.2752], ["O", 0.771, 0.1503, 0.8254], ["La", 0.1158, 0.0797, 0.3141], ["H", 0.2676, 0.5034, 0.2499], ["H", 0.0894, 0.8438, 0.2376], ["H", 0.5816, 0.4301, 0.2125], ["H", 0.996, 0.4557, 0.2129], ["H", 0.5318, 0.7716, 0.9112], ["H", 0.8975, 0.7283, 0.8937], ["H", 0.8991, 0.5262, 0.9094], ["H", 0.5966, 0.3797, 0.9046]]}, "structure_after_r2scan": {"lattice_angstrom": [[12.271, 0.0, 0.0], [-6.135, 10.627, 0.0], [0.0, 0.0, 26.72]], "sites_fractional": [["Mo", 0.0973, 0.6643, 0.0522], ["Te", 0.7588, 0.3294, 0.9857], ["Te", 0.7593, 0.3288, 0.121], ["Mo", 0.2629, 0.9942, 0.0502], ["Te", 0.9262, 0.6612, 0.9874], ["Te", 0.9292, 0.6635, 0.1202], ["Mo", 0.0917, 0.1648, 0.0507], ["Te", 0.7587, 0.8276, 0.9836], ["Te", 0.7523, 0.8273, 0.1146], ["Mo", 0.2554, 0.4898, 0.0528], ["Te", 0.9251, 0.1639, 0.9833], ["Te", 0.9241, 0.1595, 0.1191], ["Mo", 0.4217, 0.8284, 0.0515], ["Te", 0.0915, 0.4932, 0.9856], ["Te", 0.0922, 0.4953, 0.1199], ["Mo", 0.4232, 0.327, 0.0523], ["Te", 0.0929, 0.9955, 0.9838], ["Te", 0.0979, 0.9995, 0.1156], ["Mo", 0.5886, 0.6593, 0.0508], ["Te", 0.2594, 0.3282, 0.9837], ["Te", 0.2566, 0.3257, 0.1202], ["Mo", 0.7584, 0.9973, 0.05], ["Te", 0.4185, 0.6566, 0.9858], ["Te", 0.4224, 0.6604, 0.1187], ["Mo", 0.5919, 0.1645, 0.0528], ["Te", 0.2583, 0.8272, 0.9823], ["Te", 0.2598, 0.83, 0.1206], ["Mo", 0.7586, 0.4951, 0.0537], ["Te", 0.4272, 0.1635, 0.9838], ["Te", 0.4246, 0.161, 0.1199], ["Mo", 0.9252, 0.8284, 0.0516], ["Te", 0.5919, 0.4943, 0.9854], ["Te", 0.5896, 0.4957, 0.1191], ["Mo", 0.9241, 0.3273, 0.0527], ["Te", 0.5898, 0.998, 0.9849], ["Te", 0.5916, 0.9951, 0.1186], ["Al", 0.427, 0.4891, 0.4504], ["Al", 0.2354, 0.6204, 0.6269], ["La", 0.4549, 0.7823, 0.2459], ["O", 0.8313, 0.8429, 0.618], ["N", 0.9027, 0.0784, 0.4309], ["N", 0.6442, 0.6108, 0.6683], ["O", 0.579, 0.5205, 0.4717], ["O", 0.3651, 0.0961, 0.5886], ["O", 0.9749, 0.5592, 0.4365], ["O", 0.4084, 0.6181, 0.4674], ["La", 0.8884, 0.2401, 0.3006], ["La", 0.0635, 0.1188, 0.6617], ["N", 0.7236, 0.0352, 0.3343], ["O", 0.7122, 0.63, 0.775], ["O", 0.0409, 0.269, 0.5131], ["O", 0.9236, 0.0254, 0.2798], ["La", 0.846, 0.5196, 0.276], ["O", 0.7899, 0.952, 0.5311], ["N", 0.1681, 0.5012, 0.4225], ["N", 0.2505, 0.2632, 0.6315], ["La", 0.1359, 0.4446, 0.7396], ["O", 0.3772, 0.3029, 0.819], ["O", 0.8769, 0.7425, 0.4442], ["La", 0.4556, 0.8962, 0.6126], ["La", 0.8757, 0.589, 0.5035], ["N", 0.6323, 0.9037, 0.7807], ["O", 0.621, 0.3777, 0.8714], ["O", 0.4218, 0.1006, 0.4773], ["O", 0.1575, 0.9438, 0.8362], ["N", 0.817, 0.6804, 0.2319], ["La", 0.1484, 0.1379, 0.7965], ["N", 0.249, 0.7345, 0.2407], ["La", 0.2099, 0.2261, 0.5368], ["O", 0.9319, 0.3455, 0.374], ["O", 0.6387, 0.3889, 0.2328], ["O", 0.3908, 0.6866, 0.6522], ["La", 0.5103, 0.1493, 0.72], ["La", 0.7276, 0.4545, 0.641], ["La", 0.2386, 0.9317, 0.5318], ["La", 0.0086, 0.3665, 0.5907], ["La", 0.0959, 0.2864, 0.4229], ["N", 0.4139, 0.8427, 0.5207], ["Al", 0.3091, 0.9899, 0.8109], ["N", 0.1324, 0.4677, 0.6567], ["N", 0.2078, 0.754, 0.6146], ["N", 0.6145, 0.3492, 0.7711], ["N", 0.3666, 0.5287, 0.7646], ["N", 0.0072, 0.7792, 0.5542], ["La", 0.6865, 0.6294, 0.386], ["O", 0.0548, 0.9134, 0.661], ["O", 0.7127, 0.2564, 0.4738], ["La", 0.8052, 0.5104, 0.8105], ["La", 0.7304, 0.7922, 0.8256], ["O", 0.5787, 0.8103, 0.8819], ["La", 0.7067, 0.3193, 0.3906], ["O", 0.1298, 0.2811, 0.8448], ["O", 0.8008, 0.3206, 0.6137], ["O", 0.2857, 0.0367, 0.7506], ["La", 0.4292, 0.7551, 0.7391], ["O", 0.6337, 0.0891, 0.581], ["Al", 0.7647, 0.9253, 0.3037], ["La", 0.5665, 0.7865, 0.5118], ["N", 0.11, 0.6339, 0.3385], ["La", 0.5236, 0.465, 0.7366], ["Al", 0.6641, 0.7199, 0.6194], ["La", 0.1858, 0.8331, 0.7007], ["O", 0.0091, 0.5496, 0.5563], ["La", 0.8107, 0.0838, 0.7492], ["O", 0.6376, 0.9383, 0.4421], ["O", 0.0068, 0.7353, 0.7681], ["O", 0.1672, 0.0571, 0.4772], ["O", 0.0499, 0.2076, 0.7389], ["O", 0.7599, 0.8472, 0.3625], ["N", 0.5155, 0.3004, 0.6652], ["La", 0.9496, 0.9414, 0.4834], ["O", 0.1924, 0.9755, 0.3628], ["Al", 0.3903, 0.2415, 0.6182], ["La", 0.4432, 0.9412, 0.4375], ["O", 0.2122, 0.8109, 0.454], ["O", 0.509, 0.3141, 0.3594], ["Al", 0.0006, 0.8419, 0.8133], ["Al", 0.5082, 0.28, 0.8252], ["O", 0.3292, 0.2004, 0.2721], ["Al", 0.0392, 0.6773, 0.5986], ["O", 0.3059, 0.333, 0.4584], ["La", 0.329, 0.4638, 0.8468], ["Al", 0.7575, 0.9782, 0.3958], ["La", 0.8134, 0.1406, 0.4965], ["N", 0.2927, 0.5436, 0.2869], ["N", 0.8868, 0.7298, 0.8593], ["O", 0.1034, 0.9014, 0.2492], ["N", 0.9276, 0.9266, 0.7804], ["O", 0.4981, 0.9991, 0.2681], ["O", 0.4561, 0.522, 0.3861], ["La", 0.3394, 0.6298, 0.3729], ["La", 0.3804, 0.4874, 0.6241], ["N", 0.4272, 0.8379, 0.3461], ["La", 0.575, 0.9897, 0.8439], ["La", 0.0507, 0.7583, 0.3977], ["O", 0.3467, 0.8679, 0.8166], ["La", 0.9736, 0.3369, 0.8576], ["O", 0.5964, 0.5705, 0.3023], ["O", 0.5327, 0.1035, 0.366], ["O", 0.9366, 0.5093, 0.883], ["N", 0.6822, 0.822, 0.2504], ["Al", 0.9884, 0.8787, 0.5997], ["Al", 0.7933, 0.9647, 0.597], ["O", 0.2087, 0.6712, 0.7461], ["La", 0.5209, 0.205, 0.281], ["O", 0.2574, 0.5419, 0.5709], ["O", 0.8015, 0.5416, 0.3588], ["La", 0.2169, 0.6254, 0.4986], ["O", 0.2087, 0.2418, 0.3587], ["O", 0.968, 0.4457, 0.7903], ["N", 0.4366, 0.3507, 0.5611], ["La", 0.8594, 0.7559, 0.708], ["Al", 0.5713, 0.4898, 0.5374], ["O", 0.4568, 0.1173, 0.8309], ["O", 0.0444, 0.0272, 0.5714], ["Al", 0.5591, 0.9955, 0.3302], ["O", 0.1866, 0.5304, 0.8538], ["La", 0.3962, 0.3985, 0.3128], ["Al", 0.6812, 0.6765, 0.258], ["La", 0.9069, 0.882, 0.2149], ["O", 0.7394, 0.2994, 0.3031], ["O", 0.4045, 0.9191, 0.6951], ["O", 0.9337, 0.6419, 0.651], ["La", 0.1408, 0.6752, 0.826], ["O", 0.6985, 0.4654, 0.5529], ["O", 0.631, 0.8471, 0.6098], ["N", 0.0038, 0.4474, 0.2542], ["La", 0.2678, 0.8672, 0.3035], ["O", 0.587, 0.629, 0.5653], ["La", 0.57, 0.2221, 0.5403], ["N", 0.872, 0.121, 0.6251], ["O", 0.6859, 0.1312, 0.6925], ["Al", 0.0414, 0.5068, 0.3894], ["La", 0.3319, 0.1672, 0.4152], ["Al", 0.745, 0.162, 0.6311], ["Al", 0.1554, 0.5835, 0.2771], ["O", 0.787, 0.153, 0.8271], ["La", 0.1337, 0.0772, 0.3056], ["H", 0.2729, 0.4911, 0.2545], ["H", 0.1149, 0.842, 0.2288], ["H", 0.6265, 0.4435, 0.2105], ["H", 0.0079, 0.4297, 0.217], ["H", 0.5416, 0.7748, 0.9137], ["H", 0.9115, 0.7486, 0.896], ["H", 0.9185, 0.5557, 0.9075], ["H", 0.6098, 0.3722, 0.907]]}, "definitions": "The barrier for holes is the channel's valence edge less the insulator's, and that for electrons is the insulator's conduction edge less the channel's. By our own rule, the glass's valence edge passes over one filled level for every 20 anions, which in oxides usually puts it 0.2 to 0.7 eV under the highest, and with nitrogen can put it further. Its conduction edge passes over up to as many empty levels that are spread over fewer than ten atoms.", "notes_on_the_results": {"why_null": "Most of this design's stacks have no gap, so charge can cross their interfaces and pin the line-up. The mean barriers are left null, as are those of each stack with no gap."}, "run_times": ["r²SCAN and HSE06 on the channel in our DFT code, 2 runs (3 to 12 atoms): 17 to 235 s each on 16 vCPUs (AMD EPYC, Intel Xeon).", "melt, quench and vibrations of the glass with PET-MAD, 6 runs (99 atoms): 1,739 to 2,345 s each on 4 vCPUs (AMD EPYC).", "r²SCAN relaxation of the glass in our DFT code, 6 runs (99 atoms): 188 to 431 s each on 16 vCPUs (AMD EPYC).", "levels of the glass in our DFT code, once with HSE06 and twice with dielectric-dependent PBE0, 6 runs (99 atoms): 230 to 363 s each on 16 vCPUs (AMD EPYC).", "melt and quench of the film with PET-MAD, 16 runs (150 atoms): 1,892 to 2,724 s each on 4 vCPUs (AMD EPYC).", "relaxation of the sheet on the film with PET-MAD and D3, 16 runs (186 atoms): 389 to 907 s each on 4 vCPUs (AMD EPYC).", "r²SCAN+rVV10 relaxation of the stack in our DFT code, 16 runs (186 atoms): 154 to 288 s each on 16 vCPUs (AMD EPYC, Intel Xeon)."]}